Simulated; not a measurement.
{"formula": "Na4BaO3", "space_group": "Cc", "property": "effective masses", "method": {"name": "r²SCAN without spin–orbit coupling or phonons, as the bare bands' conductivity masses, averaged over each edge's carriers at 300 K", "program": "The DFT code and BoltzTraP2 26.3.1", "known_error": "We have no test on bands as narrow as its holes', whose masses depend strongly on the functional, and whose real carriers often hop as small polarons, while in our tests the electrons' masses of 12 semiconductors were 8% off HSE06's."}, "notes": ["A carrier's mass is the harmonic mean over directions.", "The distance to the next band is the least at one k-point, among the states within 0.1 eV of the edge.", "Coordinates of k are in the reciprocal axes of the conventional cell.", "The remaining notes are on the crystal's structure and ground state.", "The gap in r²SCAN is typically 20 to 30% too narrow, by our tests."], "caution": "The crystal's structure or ground state is in some doubt; see the notes after the results.", "values": {"electron_mass_mₑ": 0.41, "electron_masses_by_direction_mₑ": {"at 2° from c": 0.38, "along b": 0.42, "at 2° from the normal to the bc plane": 0.45}, "electron_density_of_states_mass_mₑ": 0.41, "effective_density_of_conduction_states_at_300_K_per_cm3": 6.6e+18, "conduction_bottom_at": "Γ", "distance_to_the_next_conduction_band_eV": 2.19, "hole_mass_mₑ": 5.8, "hole_masses_by_direction_mₑ": {"at 14° from the normal to the bc plane": 3.7, "along b": 5.9, "at 14° from c": 12}, "hole_density_of_states_mass_mₑ": 8.5, "effective_density_of_valence_states_at_300_K_per_cm3": 6.3e+20, "valence_top_at": "near k = (1, 0.27, 0)", "distance_to_the_next_valence_band_eV": 0.0}, "structure": {"cell": {"a": 12.945, "b": 5.664, "c": 8.182, "beta": 108.74}, "sites": [["Na", "4a", 0, 0.1824, 0], ["Na", "4a", 0.034, 0.2864, 0.643], ["Na", "4a", 0.1574, 0.1976, 0.3828], ["Na", "4a", 0.2036, 0.321, 0.0277], ["Ba", "4a", 0.3519, 0.223, 0.7628], ["O", "4a", 0.0363, 0.4874, 0.3801], ["O", "4a", 0.1665, 0.0108, 0.6474], ["O", "4a", 0.3609, 0.4771, 0.0278]], "relaxed_in": "r²SCAN", "starting_structure": "a calculated one from the Materials Project"}, "ground_state": {"method": "r²SCAN", "program": "dft", "energy_above_hull_meV_per_atom": 79, "magnetic_order": "none"}, "notes_on_the_results": {"notes": ["The remaining notes are on the crystal's structure and ground state.", "Learned potentials relaxed some other structures of this formula and put them higher, and DFT didn't calculate them, so one may still be lower."]}, "run_times": {"this_property": ["r²SCAN single point with band energies, 5 runs (16 atoms, 36 k-points): from 12 s (bands at 58 k-points) to 54 s (bands at 174 k-points) on 16 vCPUs (Intel Xeon), summing to 2.7 min.", "r²SCAN single point with band energies (16 atoms, 36 k-points, bands at 18 k-points): 26 s on 4 vCPUs (Intel Xeon).", "BoltzTraP2, band interpolation and Boltzmann transport (16 atoms, 10 bands, 499 irreducible k-points): 30 s on 4 vCPUs (AMD EPYC).", "Together these used 47 vCPU-minutes."]}}